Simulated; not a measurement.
{"material": "A free film of tetragonal (P4₂/nmc) HfO2 with (101) faces, 6 layers of cations thick, at its crystal's own lattice, with 2 × (H2O taken up) on each face of the cell", "series": ["A free film of tetragonal (P4₂/nmc) HfO2 with (101) faces, 6 layers of cations thick, at its crystal's own lattice, with both faces ended alike. What changes is the ending.", "A free film of tetragonal (P4₂/nmc) HfO2 with (101) faces, at its crystal's own lattice, with 2 × (H2O taken up) on each face of the cell. What changes is the thickness.", "A free film of HfO2 with faces that come from the fluorite cube's {111}, 6 layers of cations thick, at its crystal's own lattice, with 2 × (H2O taken up) on each face of the cell. What changes is the phase and its face.", "A free film of a compound in the phase tetragonal (P4₂/nmc) with (101) faces, 6 layers of cations thick, at its crystal's own lattice, with 2 × (H2O taken up) on each face of the cell. What changes is the compound."], "method": "Plane-wave PAW DFT in VASP 6.6.1, with static nuclei and a 600 eV cutoff, on a neutral periodic film of Hf24O52H8 with 14 Å of vacuum and a dipole correction. It was cut from the crystal's r²SCAN+rVV10 structure (indexed on a cell of 3.565, 3.565 and 5.157 Å at 90.0°, 90.0° and 90.0°), with a face of 7.131 × 7.212 Å at 60.4°. Energies are on a 1×2 k-mesh that is shifted off Γ. Levels are on a 2×2 one with Γ, which can miss a band's edge, and so are HSE06's energies, as differences from r²SCAN+rVV10's. One-shot HSE06 is HSE06's energy and levels on r²SCAN+rVV10's orbitals, without self-consistency. There is no vibrational energy, substrate or electrode. The learned potential PET-MAD, with an electrostatic term of ours, relaxed 601 arrangements of a face on 1 cut of the crystal, with the inside held, and then 61 whole films. It also relaxed 15 starts made from the forms that like films take at another thickness or strain, in a smaller cell or in a like compound. With steps from PET-MAD, r²SCAN+rVV10 relaxed 8 structures, and this is the lowest that keeps the phase. The others ended +0.04, +0.08, +0.08, +0.18, +0.18, +0.18 and -0.45 eV from it. No larger cell was searched, and no other phase unless this film or a like one fell into it. Every atom was free, with no symmetry. The other functionals' values are single points on that structure and on its crystal's. By our own marks, a film keeps its phase if at most a twentieth of its middle layers' bonds break, as few are new, and as vectors they lie within 0.3 Å of the crystal's on average, and keep 40% of the differences between their lengths. A bond that moves by over 1.2 Å counts as broken.", "known_errors": ["r²SCAN+rVV10's adsorption energies of water, with no vibrations, against 10 heats measured on oxides' powders: 39% off on average (our mark is 25%), and 10 are too large in size; the changes between them are 59% off (mark 50%), and 26 of 33 go the right way. This missed our marks.", "r²SCAN+rVV10's adsorption energies of water and ammonia, with no vibrations, against 6 from thermal desorption off single faces of TiO2 and MgO: 24% off on average (our mark is 25%), and 5 are too large in size; the changes between them are 40% off (mark 50%), and 6 of 6 go the right way. This met our marks.", "r²SCAN+rVV10's surface energies with water, against 7 measured on powders: 62% off on average (our mark is 25%), and 0 are too large in size; the changes between them are 92% off (mark 50%), and 13 of 17 go the right way. This missed our marks.", "The crystals' ionisation energies in HSE06, one-shot or self-consistent, against 9 from photoemission on oxides and GaN: 7% off on average (our mark is 10%), and 3 are too large in size; the changes between them are 71% off (mark 50%), and 24 of 27 go the right way. This missed our marks.", "A search with twice the effort, from another seed, found a lower form, by over 0.02 J/m², in 3 of 34 films with an ending or moved ions that keep their phase. The largest gain was 0.09 J/m², or 8% of their mean surface energy.", "The records give the forms so found, but a film with no such start may have missed as much.", "With hydrogen on the faces, the levels depend on which of several nearly tied arrangements is lowest. In 33 of our first 94 watered films with several forms, those within 0.1 eV of each other differed by over 0.5 eV in the vacuum's step, and by up to 1.9 eV, or 30% of an ionisation energy.", "In PBEsol, Quantum ESPRESSO's energies for each area differ from VASP's by 1.1% on average, in 82 of our bare films.", "On average over the 348 of our bare HfO2 films that had both, one-shot HSE06 differs from self-consistent HSE06 by 0.3% in the energy for each area, +0.05 eV (+0.6%) in the ionisation energy and +0.13 eV (+2.5%) in the gap.", "Another code, our DFT code, with its own PAW files, puts the polar, antipolar and tetragonal crystals' r²SCAN+rVV10 energies over the monoclinic's within 2.1 meV per cation of VASP's, and within 3.5%."], "doubts": ["Some of these results are doubtful; see the notes after them."], "thickness_at_the_crystal's_density_nm": 1.76, "r²SCAN+rVV10_phase": "Of the 96 bonds that its middle has as cut, it has broken 2, and it has made 0 new. As vectors they lie 0.13 Å from the crystal's, and have 104% of the differences between their lengths. The coordination there is 6.6. So it keeps its phase. It is only metastable, as another film that was found lies 0.45 eV a cell (19 meV per cation) lower in r²SCAN+rVV10, at the same lattice. Of the 96 bonds that that one's middle has as cut, it has broken 12, and it has made 0 new. As vectors they lie 0.46 Å from the crystal's, and have 126% of the differences between their lengths. The coordination there is 6.6. So it has left its phase, as it was cut. Of the compound's crystals that we calculated, each turned and strained to fit, the nearest to its middle is polar orthorhombic (Pca2₁), with the atoms a root-mean-square 0.09 Å off, and the next is rhombohedral (R3), at 0.26 Å.", "energies": {"about": "The film's energy over that of its crystal and the gases, for the area of its two faces, so it's their mean. The cell takes up 4 H2O, as free molecules at 0 K.", "surface_energy_J_per_m2": {"r²SCAN+rVV10": 0.406, "r²SCAN": 0.245, "PBEsol": 0.188, "LDA": 0.137, "one-shot HSE06": 0.22, "spread_as_percent_of_the_main_value": 66}, "the_compound's_usual_phase": "monoclinic (P2₁/c)", "the_film's_energy_over_that_phase's_crystal_and_the_gases_meV_per_cation": {"r²SCAN+rVV10": 222.1, "r²SCAN": 204.5, "PBEsol": 178.5, "LDA": 146.5, "one-shot HSE06": 206.6}, "its_own_crystal's_part_of_that_meV_per_cation": {"r²SCAN+rVV10": 127.8, "r²SCAN": 147.5, "PBEsol": 134.8, "LDA": 114.6, "one-shot HSE06": 155.5}, "coverage": "4.47 × (H2O taken up) per nm²", "energy_of_the_change_from_the_bare_film_eV": {"for": "each (H2O taken up)", "r²SCAN+rVV10": -1.608, "r²SCAN": -1.497, "PBEsol": -1.471, "LDA": -1.865, "one-shot HSE06": -1.369, "methods_agree_on_the_sign": "yes"}}, "r²SCAN+rVV10_stress": {"about": "The film's stress beyond its crystal's, as the mean of its two faces. It's positive where a face would shrink, and x is along the cell's first axis.", "surface_stress_N_per_m": {"xx": -0.41, "yy": -0.85, "xy": 0.93}}, "levels_eV": {"the_top's_vacuum_over_the_bottom's": {"r²SCAN+rVV10": -0.08, "r²SCAN": -0.08, "PBEsol": -0.07, "LDA": -0.07}, "about_the_edges": "Against the vacuum beside each face. The film's own edges are its last filled and first empty levels, wherever in the film they lie. The crystal's edges are those of the bulk, placed by the mean potential at the middle layers' cations, so they leave out surface states and confinement.", "the_film's_own_edges": {"r²SCAN+rVV10": {"top": {"ionisation_energy": 6.85, "electron_affinity": 2.13}, "bottom": {"ionisation_energy": 6.93, "electron_affinity": 2.21}, "gap": 4.72}, "one-shot HSE06": {"top": {"ionisation_energy": 7.64, "electron_affinity": 1.65}, "bottom": {"ionisation_energy": 7.72, "electron_affinity": 1.73}, "gap": 5.99}}, "the_crystal's_edges": {"r²SCAN+rVV10": {"top": {"ionisation_energy": 7.43, "electron_affinity": 2.25}, "bottom": {"ionisation_energy": 7.51, "electron_affinity": 2.33}, "gap": 5.18}, "one-shot HSE06": {"top": {"ionisation_energy": 8.13, "electron_affinity": 1.79}, "bottom": {"ionisation_energy": 8.21, "electron_affinity": 1.87}, "gap": 6.35}}, "change_in_the_crystal's_ionisation_energy_from_the_bare_film_as_the_faces'_mean": {"r²SCAN+rVV10": -0.18, "one-shot HSE06": -0.19, "methods_agree_on_the_sign": "yes"}}, "r²SCAN+rVV10_structure": {"about": "Coordinations are Hoppe's effective ones, with their weighted bond lengths. An anion's charge is Bader's, with its hydrogens'. A face's anions are those down to 1.2 Å under its outer layer of cations.", "space_group_within_0.05_A": "P1", "its_cut_leaves_two_like_faces": true, "the_crystal": {"coordination": 6.8, "bond_A": 2.143, "bader_charge_e": 2.68, "anions": ["8 O on 4 cations at 2.21 Å, -1.34 e"]}, "layers_of_cations_from_the_top": {"coordination": [6.3, 6.4, 6.6, 6.5, 6.4, 6.3], "bond_A": [2.114, 2.121, 2.137, 2.133, 2.119, 2.114], "bader_charge_e": [2.66, 2.67, 2.67, 2.67, 2.67, 2.66]}, "spacings_between_them_A": [2.956, 2.942, 2.94, 2.945, 2.959], "their_changes_from_the_crystal's_percent": [0.8, 0.3, 0.2, 0.4, 0.9], "each_face's_anions_and_any_foreign_ones_inside": {"top": ["4 O on 3 cations at 2.11 Å, -1.32 e", "2 O on 4 cations at 2.18 Å, -1.35 e", "2 OH on 1 cation at 2.04 Å, -0.65 e", "2 OH on 2 cations at 2.12 Å, -0.68 e"], "bottom": ["4 O on 3 cations at 2.11 Å, -1.32 e", "2 O on 4 cations at 2.18 Å, -1.35 e", "2 OH on 1 cation at 2.04 Å, -0.65 e", "2 OH on 2 cations at 2.12 Å, -0.68 e"]}, "cell_A": [[7.131, 0.0, 0.0], [3.565, 6.269, 0.0], [0.0, 0.0, 34.2]], "fractional_positions": {"H": "0.9843 0.0766 0.7950; 0.4261 0.2298 0.7873; 0.1210 0.2985 0.7653; 0.0933 0.7949 0.7606; 0.9952 0.5305 0.2396; 0.9662 0.0261 0.2348; 0.6620 0.0931 0.2129; 0.1058 0.2493 0.2050", "O": "0.3704 0.1534 0.7728; 0.9546 0.0178 0.7723; 0.9807 0.3717 0.7506; 0.1718 0.6621 0.7431; 0.6306 0.7605 0.7329; 0.5840 0.3141 0.7303; 0.2491 0.9823 0.7069; 0.8121 0.9429 0.6989; 0.2443 0.3734 0.6882; 0.7855 0.4391 0.6867; 0.3767 0.6501 0.6600; 0.4912 0.0358 0.6498; 0.9289 0.6364 0.6489; 0.9712 0.0841 0.6468; 0.6009 0.3001 0.6150; 0.1258 0.2802 0.6104; 0.6030 0.7100 0.6028; 0.1362 0.7381 0.6027; 0.7548 0.9574 0.5711; 0.2700 0.9567 0.5669; 0.8163 0.3781 0.5609; 0.3075 0.3951 0.5603; 0.9380 0.6212 0.5266; 0.4465 0.6105 0.5253; 0.4761 0.0518 0.5176; 0.9689 0.0457 0.5172; 0.6103 0.2737 0.4830; 0.1222 0.2833 0.4829; 0.6359 0.7166 0.4751; 0.1459 0.7064 0.4731; 0.7760 0.9305 0.4399; 0.2672 0.9519 0.4390; 0.8164 0.3694 0.4338; 0.3393 0.3668 0.4284; 0.9522 0.5858 0.3978; 0.4861 0.6199 0.3977; 0.9575 0.0464 0.3899; 0.4851 0.0261 0.3840; 0.1130 0.2409 0.3532; 0.1585 0.6891 0.3516; 0.5937 0.2954 0.3499; 0.7154 0.6718 0.3398; 0.3032 0.8849 0.3135; 0.8433 0.9531 0.3122; 0.2742 0.3820 0.3014; 0.8384 0.3429 0.2920; 0.5042 0.0103 0.2699; 0.4554 0.5644 0.2672; 0.9158 0.6635 0.2571; 0.1069 0.9527 0.2495; 0.1358 0.3071 0.2278; 0.7174 0.1704 0.2272", "Hf": "0.9220 0.1518 0.7181; 0.4781 0.0911 0.7169; 0.4523 0.6281 0.7162; 0.9454 0.6090 0.7110; 0.2813 0.4400 0.6312; 0.7963 0.9454 0.6305; 0.2924 0.9292 0.6278; 0.8093 0.4205 0.6270; 0.6195 0.7548 0.5438; 0.6263 0.2505 0.5431; 0.1313 0.7483 0.5430; 0.1322 0.2550 0.5426; 0.9501 0.5801 0.4575; 0.4570 0.0776 0.4574; 0.9521 0.0695 0.4574; 0.4648 0.5702 0.4563; 0.2747 0.9065 0.3732; 0.7932 0.3970 0.3728; 0.2903 0.3783 0.3692; 0.8057 0.8832 0.3689; 0.1417 0.7162 0.2892; 0.6354 0.6955 0.2838; 0.6092 0.2341 0.2832; 0.1656 0.1724 0.2819"}}, "notes_on_the_results": {"doubts": ["No barrier towards the lower film was calculated, so this one may only rest on a shoulder on the way there."]}, "run_times": ["a crystal's r²SCAN+rVV10 relaxation in VASP, with steps from PET-MAD, 6 runs (12 atoms): 264 to 519 s each on 8 vCPUs (AMD EPYC).", "a search of the faces with the learned potential PET-MAD, 5 runs (72 to 84 atoms): 217 to 705 s each on 16 vCPUs (AMD EPYC, Intel Xeon).", "a film's r²SCAN+rVV10 relaxation in VASP, with steps from PET-MAD, 14 runs (72 to 84 atoms): 669 to 2,787 s each on 16 vCPUs (AMD EPYC, Intel Xeon).", "relaxations with the learned potential PET-MAD, 4 runs (72 to 84 atoms): 94 to 263 s each on 8 vCPUs (AMD EPYC, Intel Xeon).", "a film's single points in VASP, in r²SCAN+rVV10, r²SCAN, PBEsol and the LDA, with Bader's charges by critic2, 2 runs (72 to 84 atoms): 1,424 to 1,611 s each on 16 vCPUs (AMD EPYC).", "a film's one-shot HSE06 single point in VASP, after one in r²SCAN+rVV10, 2 runs (72 to 84 atoms): 877 to 1,801 s each on 32 vCPUs (AMD EPYC, Intel Xeon).", "a crystal's single points in VASP, in r²SCAN+rVV10, r²SCAN, PBEsol and the LDA, with Bader's charges by critic2, 2 runs (12 atoms): 244 to 288 s each on 8 vCPUs (AMD EPYC).", "a crystal's one-shot HSE06 single point in VASP, after one in r²SCAN+rVV10, 3 runs (12 atoms): 135 to 234 s each on 8 vCPUs (AMD EPYC).", "a crystal's r²SCAN+rVV10 relaxation in VASP, with steps from PET-MAD, 3 runs (12 to 24 atoms): 415 to 482 s each on 16 vCPUs (AMD EPYC).", "a crystal's single points in VASP, in r²SCAN+rVV10, r²SCAN, PBEsol and the LDA, with Bader's charges by critic2 (12 atoms): 176 s on 16 vCPUs (AMD EPYC).", "a molecule's r²SCAN+rVV10 relaxation in VASP, and its single points in the other functionals (3 atoms): 457 s on 16 vCPUs (AMD EPYC)."]}